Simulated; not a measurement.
{"step": "WCl6* → WCl5* + Cl*", "covered_by": "H*, 9 in the cell, or 7.2 a nm²", "face": "tetragonal WSi₂(112)", "about": "Part of a network of reactions for the thermal atomic layer deposition of WSi2 on itself. The slab was cut from the crystal at rev-vdW-DF2's lattice (a = 3.226, c = 7.858 Å), and is 8.4 Å thick, with its lowest 57% of atoms held and Si outermost. In rev-vdW-DF2 it had the lowest surface energy of 19 endings of 9 low-index faces that aren't polar, each in its smallest cell, at chemical potentials midway between those of the film's equilibria with its two neighbouring solids. In rev-vdW-DF2's tests of this slab with Cl, CO and an adatom, a finer k-mesh than the energies' moved an energy of adsorption by up to 0.005 eV (0.3%), a wider cell (where the site was the same) by 0.04 eV (2.4%), and more held layers by 0.09 eV (5.5%), where the percentages are of those energies' mean size. Its outer atoms shift off their symmetric places, in patterns that lie within 0.02 eV a cell of one another. The film is taken to be this form of the crystal, though it may grow in another, or be amorphous.", "method": "Plane-wave PAW DFT in our DFT code. rev-vdW-DF2 made the structures and vibrations, from starts that learned potentials proposed, and r²SCAN+rVV10, optB88-vdW and RPBE are single points on those structures. optB88-vdW is close kin to rev-vdW-DF2, so their agreement shows little. RPBE has no dispersion, so it binds large fragments too weakly, to the slab and to each other. A star marks what is adsorbed. Energies are electronic, with no zero-point energy unless they say so. PET-MAD ran with D3 dispersion. The slab is W24Si60, with its lowest 48 atoms held, in a cell of 1.24 nm² by 27.5 Å, with a dipole correction. Its k-mesh is 2×2 shifted for structures and 3×3 for energies, which are extrapolated from a Gaussian smearing of 0.2 eV. Each energy had a search for lower electronic states. rev-vdW-DF2's also tested for a magnet, and the other methods have spin only where it found one. In a bond or a structure the slab's atoms are marked (s) and the layer's (l), and z is from the slab's highest atom under the layer alone. Atoms count as bonded within 1.22 times the sum of their covalent radii plus 0.1 Å, and hollows of different stacking aren't told apart. Wavenumbers are with the slab held still, so by the reduced mass the stretch of a bond to one of its atoms is too low, by up to about half where that atom is much the lighter. The layer is held still too, so the stretch of a heavy atom's bond to one of its light atoms can be several times too low. The layer's copies are spectators, and whatever the equation names is added to them. Every structure has that same count, which stay whole on the slab but are arranged anew, and its energy is taken against the layer alone, as its own search arranged it, which needn't be the lowest way. What is added can squeeze the spectators into the rest of a small cell, which can cost more than on a wide face at this coverage. Only a metal atom that is added, bare or in a complex, may bond to spectators, and not if one of its ligands is their like. Any other bond to one counts as another species, and so as another step. Whether such a layer would form, or last at a process's temperature, isn't tested here. Each reactant and product is at its lowest found, in a cell of its own with the whole layer. But WCl6* was sought by landing the free molecule, so a lower form may lie behind a barrier. A path may pass through such a form, and the values still count from the given one.", "the_layer_alone_in_rev-vdW-DF2": {"copies_by_their_bonds": {"H to 1 Si": 6, "H to 1 W": 3}}, "search": "The learned potential PET-MAD began 18 scans and 40 guesses with the bonds half made, tried tops in 64 further arrangements of the spectators, and refined the lowest. DFT tried 4 of its lowest paths, and a lower one may exist. Moves between sites, of the spectators too, are taken to be faster than the step.", "known_errors": ["Against 15 barriers of small molecules on Ru, Rh, Ir and NiAl, derived from measurements (three are those of functionals that match molecular beams, one of them RPBE), the mean absolute error was 0.41 eV (46% of the mean size) in rev-vdW-DF2, 0.50 (55%) in r²SCAN+rVV10, 0.35 (39%) in optB88-vdW and 0.16 (18%) in RPBE. On average rev-vdW-DF2 put the 7 from the gas 0.56 eV (77%) too low, the 5 splittings on the surface 0.29 eV (31%) too low and the 3 recombinations 0.28 eV (22%) too high. In rev-vdW-DF2, 29 differences between them of over 0.2 eV (0.87 on average) were 58% off, and 86% had the right sign. So rev-vdW-DF2 missed our pass mark (0.2 eV and 25%, with differences under 50% off and 85% right in sign). RPBE met it. Trends between faces are barely tested. No measured case had a halogen, a precursor or a large ligand, or was on Mo or a silicide.", "In all 26 whole reactions that were checked against tabulated enthalpies (of metal halides, carbonyls and RuO₄), all four methods put the way from the gaseous precursor to the film too far uphill, by a mean 1.6 to 1.9 eV a molecule (47% to 57% of the mean size). Their spread doesn't show this error, and how it's shared among the steps is unknown.", "That check is of clean faces. Among spectators only two values were checked, water's binding among O on Ru and CO's barrier to burning among O on Rh (with 0.44 of a layer, against the measured 0.5), and the mean absolute error was 0.18 eV (20% of the mean size) in rev-vdW-DF2, 0.33 (37%) in r²SCAN+rVV10, 0.18 (21%) in optB88-vdW and 0.27 (30%) in RPBE. These are too few for a pass.", "A lower arrangement may exist. A fragment that is no step's reactant has seldom had such a start.", "Of 161 random states and tops on covered faces, a search twice as long from another seed found one lower by over 0.1 eV for 29 (18%), by 1.12 eV at most, and only a higher one for 25. It found one for 1 of the 2 that had none.", "In 14 random cases with no spin in the narrower cells, VASP's r²SCAN+rVV10 gave the saddles' heights over their two ends within 0.008 eV of this program's on average (1.0% of their mean size), and 0.04 eV at worst."], "outcome": "On the lowest proposed path DFT found no saddle, and its products relaxed straight back to the reactants. The path may rise further, so the barrier is a lower bound for it. The top is no stationary point: DFT relaxed it with its reacting coordinates held where PET-MAD's path was highest, and with springs on any other bond within the adsorbate that was about to part.", "top_above_the_reactants_eV": {"covered": {"rev-vdW-DF2": 0.21, "r²SCAN+rVV10": 0.2, "optB88-vdW": 0.21, "RPBE": -0.09, "range": "0.30 eV, 169% of their mean size (0.01 eV without RPBE)"}, "clean": {"rev-vdW-DF2": 0.03, "r²SCAN+rVV10": 0.01, "optB88-vdW": 0.02, "RPBE": -0.04}}, "top_above_the_free_molecule_eV": {"covered": {"rev-vdW-DF2": -1.71, "r²SCAN+rVV10": -2.27, "optB88-vdW": -1.75, "RPBE": -0.76, "range": "1.51 eV, 93% of their mean size (0.56 eV without RPBE)", "signs": "agree"}, "clean": {"rev-vdW-DF2": -2.24, "r²SCAN+rVV10": -2.82, "optB88-vdW": -2.4, "RPBE": -1.34}}, "rates": {"about": "By transition-state theory, at kT/h over the highest in free energy of the top and the two sides, with no tunnelling, diffusion or count of equivalent paths. Where two fragments meet, a constant is per site, and is to be multiplied by both coverages. The adsorbate's atoms vibrate harmonically on a rigid slab, with imaginary modes and those under 50 cm⁻¹ raised to that, which understates the entropy of what is loosely bound. They leave out the layer's own vibrations and the entropy of its arrangements. The products apart have no energy here, so no rise to them is counted.", "°C": [200, 300, 400], "forward": {"rev-vdW-DF2_zero_point_change_to_the_top_eV": -0.01, "rev-vdW-DF2_prefactor_over_the_top_at_300_°C_per_s": "3.4e+12", "log10_rate_constant_per_s": {"rev-vdW-DF2": [10.4, 10.8, 11.0], "r²SCAN+rVV10": [10.5, 10.8, 11.1], "optB88-vdW": [10.3, 10.7, 11.0], "RPBE": [13.0, 13.1, 13.1], "range": [2.7, 2.4, 2.1], "range_without_RPBE": [0.2, 0.1, 0.1]}}, "from_the_gas": {"about": "Of an ideal gas that is trapped at every collision, and then either leaves or takes this step, on 15 sites a nm². It assumes a free way to where the path begins, which may be a ready hole in the layer, so the real chance may be orders of magnitude lower.", "collisions_per_site_and_s_at_10_Pa": [4100.0, 3700.0, 3400.0], "log10_chance_per_collision_if_the_way_in_is_free": {"rev-vdW-DF2": [0.0, 0.0, 0.0], "r²SCAN+rVV10": [0.0, 0.0, 0.0], "optB88-vdW": [0.0, 0.0, 0.0], "RPBE": [0.0, 0.0, 0.0], "range": [0.0, 0.0, 0.0], "range_without_RPBE": [0.0, 0.0, 0.0]}}}, "in_rev-vdW-DF2": {"apart": {"WCl6*": "Cl to 1 Si (×2)", "WCl5*": "W to 3 Si; Cl to 1 Si (×3)"}, "along_the_path": {"before": {"eV_against_the_top_on_the_structures_mesh": -0.13, "parting_W1–Cl7_Å": 2.76, "bonded": "Cl to 1 Si (×2)"}, "top": {"eV_against_the_top_on_the_structures_mesh": 0.0, "parting_W1–Cl7_Å": 4.09, "bonded": "Cl to 1 Si (×2)"}}, "at_the_top": {"bonds_to_the_slab_Å": {"Cl5–Si(s)": [2.23], "Cl7–Si(s)": [2.1]}, "own_bonds_Å": {"W1–Cl2": 2.26, "W1–Cl3": 2.28, "W1–Cl4": 2.25, "W1–Cl5": 2.58, "W1–Cl6": 2.25}, "bader_charge_e": -1.31, "bader_charges_e": {"W1": 1.91, "Cl2": -0.48, "Cl3": -0.46, "Cl4": -0.44, "Cl5": -0.68, "Cl6": -0.44, "Cl7": -0.73}, "work_function_eV": {"the_layer_alone": 4.82, "with_it": 5.34}, "moment_of_the_cell_μB": 1.76, "wavenumbers_cm-1": "7i 19 36 39 47 62 74 90 94 120 127 130 133 142 200 254 324 360 374 391 395", "to_the_nearest_spectators_Å": ["Cl7–H(l) 2.58", "Cl5–H(l) 2.86", "Cl2–H(l) 2.97"], "structure_Å": "W1 0.00 0.00 3.94; Cl2 1.56 -0.59 2.40; Cl3 1.50 0.27 5.63; Cl4 -1.12 -1.69 4.91; Cl5 -1.74 -0.31 2.06; Cl6 -0.86 2.07 4.10; Cl7 1.89 3.10 2.06; Si(s) -1.24 -0.25 -0.11; Si(s) 2.06 2.98 -0.03; H(l) 3.31 4.51 0.43; H(l) 0.04 1.26 0.47; H(l) 3.29 -1.97 0.43"}}, "notes": ["Where a top lies below the reactants or the products, the barrier is only the rise to the higher of those."], "doubts": ["The barrier to getting through the layer from the gas has no estimate here, and may be what limits this step.", "Some of these results are doubtful; see the notes after them."], "notes_on_the_results": {"doubts": ["In WCl6* one W–Cl bond is 2.77 Å, against another's 2.27, so that ligand has nearly left.", "In rev-vdW-DF2 1 of 5 starts of WCl6* on the clean face didn't stay as they were. The lowest of those became WCl5* + Cl*, 0.02 eV above the given state, which may be short-lived."]}, "run_times": ["a search for a fragment's layers with the learned potential PET-MAD (113 atoms): 2,451 s on 16 vCPUs (AMD EPYC).", "anneals by molecular dynamics, and relaxations with a learned potential, and not DFT (93 atoms): 118 s on one shared H100.", "relaxations with a learned potential, and not DFT (93 atoms): 2 s on one shared H100.", "rev-vdW-DF2 relaxation of a slab in our DFT code, 5 runs (93 atoms): 58 to 312 s each on 16 vCPUs (AMD EPYC, Intel Xeon).", "rev-vdW-DF2 single point on a slab in our DFT code, with a search for lower electronic states, 4 runs (93 to 100 atoms): 25 to 241 s each on 16 vCPUs (AMD EPYC).", "a search for a fragment's poses with the learned potential PET-MAD (91 atoms): 1,088 s on 16 vCPUs (AMD EPYC).", "a search for a step's saddles with the learned potential PET-MAD, 2 runs (91 to 100 atoms): 723 to 1,739 s each on 16 vCPUs (AMD EPYC).", "a search for a fragment's poses among spectators with the learned potential PET-MAD (100 atoms): 381 s on 16 vCPUs (AMD EPYC).", "rev-vdW-DF2 search for a saddle and its ends in our DFT code, with the learned potential PET-MAD choosing the steps (100 atoms): 2,541 s on 16 vCPUs (Intel Xeon).", "r²SCAN+rVV10 single point on a slab in our DFT code, with a search for lower electronic states, 2 runs (93 to 100 atoms): 112 to 1,585 s each on 16 vCPUs (AMD EPYC, Intel Xeon).", "optB88-vdW single point on a slab in our DFT code, with a search for lower electronic states, 2 runs (93 to 100 atoms): 31 to 474 s each on 16 vCPUs (AMD EPYC, Intel Xeon).", "RPBE single point on a slab in our DFT code, with a search for lower electronic states, 2 runs (93 to 100 atoms): 34 to 354 s each on 16 vCPUs (AMD EPYC, Intel Xeon).", "rev-vdW-DF2 force constants of an adsorbate by finite differences in our DFT code, 2 runs (100 atoms): 363 to 668 s each on 16 vCPUs (AMD EPYC)."]}